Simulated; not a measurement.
{"formula": "PbAcCuS3", "space_group": "P2_1/m", "property": "spin–orbit splittings at the band edges", "method": {"name": "r²SCAN with spin–orbit coupling", "program": "dft", "known_error": "In our tests on 11 semiconductors with no atom heavier than tellurium, r²SCAN's split-off energies were typically 5% under the measured ones (in Carrier and Wei, arXiv:cond-mat/0403409), while its gaps are usually too narrow, and its spin splittings have had only one test against measurement (Sakano et al., arXiv:1205.3005)."}, "notes": ["The bands, and so the gap, were made self-consistent with spin–orbit coupling, with no atom moved.", "The crystal has an inversion, which with time reversal keeps every level twofold, so no band's spins are split.", "Coordinates of k are in the reciprocal axes of the conventional cell.", "The remaining notes are on the crystal's structure and ground state.", "r²SCAN+rVV10 puts Cu's and Ag's filled d levels too high, so such a compound's gap is typically 0.6 to 1.1 eV too narrow, and can close."], "caution": "The crystal's structure or ground state is in some doubt; see the notes after the results.", "structure": {"cell": {"a": 8.654, "b": 4.016, "c": 8.734, "beta": 99.37}, "sites": [["Pb", "2e", 0.1717, 0.25, 0.1481], ["Cu", "2e", 0.5869, 0.25, 0.585], ["Ac", "2e", 0.2252, 0.25, 0.6607], ["S", "2e", 0.5063, 0.25, 0.3109], ["S", "2e", 0.8387, 0.25, 0.0998], ["S", "2e", 0.8617, 0.25, 0.6026]], "relaxed_in": "r²SCAN+rVV10", "starting_structure": "a calculated one from the Alexandria database"}, "values": {"r²SCAN_gap_without_the_coupling_eV": 1.62, "r²SCAN_gap_with_the_coupling_eV": 1.53, "valence_top_at": "Γ", "conduction_bottom_at": "near k = (0.17, 0, −0.09)", "valence_spin_splitting_meV": 0, "valence_spin_splitting_coefficient_α_eV_Å": 0, "conduction_spin_splitting_meV": 0, "conduction_spin_splitting_coefficient_α_eV_Å": 0}, "ground_state": {"method": "r²SCAN+rVV10", "program": "dft", "energy_above_hull_meV_per_atom": 52, "magnetic_order": "none"}, "notes_on_the_results": {"notes": ["Without the coupling, neither edge is a threefold level that lies clear of the other bands, so no split-off energy is given.", "The remaining notes are on the crystal's structure and ground state.", "Another structure of this formula, one built by analogy with a form of PbYCuS₃, in space group Pnma, lies 41 meV per atom below the crystal."]}, "run_times": {"this_property": ["r²SCAN single point, 2 runs (12 atoms): 17 s (36 k-points) and 52 s (140 k-points) on 4 vCPUs (Intel Xeon).", "r²SCAN single point with band energies (12 atoms, 36 k-points, bands at 72 k-points): 22 s on 16 vCPUs (Intel Xeon).", "r²SCAN single point with band energies, 2 runs (12 atoms, 36 k-points): 25 s (bands at 5 k-points) and 30 s (bands at 11 k-points) on 4 vCPUs (Intel Xeon).", "r²SCAN+SOC single point with band energies (12 atoms, 36 k-points, with a search for the band edges over many further k-points): 10 min on 16 vCPUs (Intel Xeon).", "Together these used 3.0 vCPU-hours."]}}